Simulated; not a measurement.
{"material": "amorphous Al₀.₆Zr₀.₄O₁.₇ on Ge", "family": "amorphous insulators on silicon, germanium and other cubic channels", "design": {"channel": "Ge", "host": "Al", "guest": "Zr", "share": 0.4, "nitrogen": 0}, "what": "one cell of amorphous Al₀.₆Zr₀.₄O₁.₇", "formula": "Al24Zr16O68", "method": "Quenched from the melt with the learned potential PET-MAD, which also gave the vibrations, and relaxed with its cell in r²SCAN (our DFT code). The gap with vibrations is from one snapshot, so its difference from the gap at rest is noisy. A gap is at Γ. It passes over one filled level for every 20 anions, and up to as many empty ones that are spread over fewer than ten atoms. The optical permittivity is from r²SCAN in VASP.", "check_against_measurements": {"summary": "This method failed its check, against internal photoemission from one group on 12 channels and photoemission from seven groups on silicon. Between channels, a change in the insulator's conduction edge over the channel's valence edge was 0.68 eV off (root mean square), where 0.5 was allowed and predicting no change gives 0.70. A change of insulator was 0.69 eV off for electrons, against 0.64, and 0.87 for holes, against 0.92. Without silica, both were about twice as far off as predicting no change. Against internal photoemission, the conduction edges of insulators other than silica lay 0.5 eV too low on silicon, on average, and 0.5 eV too high on germanium. Barriers for holes were 0.7 eV too high on average, and Al₂O₃'s and HfO₂'s on silicon 0.9 to 2.3 eV too high. Nine of the alloy channels weren't compared, SiGe among them. The channel's gap, which the barrier for electrons subtracts, is unchecked, as are the density, the permittivity and the bonds.", "properties": {}}, "caveats": ["By our own rule, a cell is partly crystallised if its cations' strongest Bragg peak is over half a perfect crystal's. Glassy ones have 0.15 to 0.4 of it, and some lie between.", "The hybrid's gaps of these glasses can miss those of real films by about 2 eV either way. Silica's is 9.9 eV against a measured 8.9 (Afanas'ev and Stesmans, 2000)."], "quench_ps": 14.1, "partly_crystallised": false, "density_g_cm3": 4.026, "optical_permittivity_zz": 3.422, "gap_ev": {"r2scan": 4.656, "hse06": 5.784, "dielectric_dependent_pbe0": 6.965, "dielectric_dependent_pbe0_with_vibrations": 6.987}, "cations": {"Al": {"anions_around": 4.542, "median_bond_angstrom": 1.8}, "Zr": {"anions_around": 6.562, "median_bond_angstrom": 2.14}}, "largest_force_left_ev_angstrom": 0.05, "structure_from_learned_potential": {"lattice_angstrom": [[10.98, 0.0, 0.0], [0.0, 10.98, 0.0], [0.0, 0.0, 10.98]], "sites_fractional": [["O", 0.5778, 0.4872, 0.6623], ["Al", 0.721, 0.4616, 0.1226], ["O", 0.3942, 0.6226, 0.7672], ["O", 0.3889, 0.3531, 0.3262], ["Al", 0.3187, 0.7478, 0.32], ["Al", 0.8978, 0.3502, 0.6119], ["O", 0.0157, 0.4313, 0.8984], ["O", 0.0769, 0.7018, 0.5922], ["Al", 0.9173, 0.5682, 0.9309], ["O", 0.0193, 0.6491, 0.8201], ["O", 0.7881, 0.2191, 0.0642], ["Zr", 0.6236, 0.7536, 0.4551], ["Al", 0.6416, 0.1484, 0.8046], ["O", 0.8296, 0.4104, 0.2329], ["O", 0.7831, 0.113, 0.8681], ["O", 0.8001, 0.0277, 0.194], ["Al", 0.43, 0.0182, 0.887], ["Al", 0.4859, 0.6358, 0.904], ["O", 0.7454, 0.6406, 0.5512], ["O", 0.7452, 0.8947, 0.993], ["O", 0.081, 0.2142, 0.7911], ["O", 0.3432, 0.3356, 0.8342], ["O", 0.808, 0.8422, 0.7398], ["O", 0.5509, 0.4965, 0.9302], ["O", 0.9626, 0.0949, 0.9992], ["Al", 0.0737, 0.139, 0.6508], ["Zr", 0.3765, 0.45, 0.6776], ["O", 0.2884, 0.8445, 0.6368], ["O", 0.7972, 0.1229, 0.4164], ["O", 0.6849, 0.6181, 0.1255], ["O", 0.833, 0.3352, 0.7585], ["O", 0.1633, 0.9673, 0.1372], ["O", 0.9702, 0.4927, 0.6279], ["Al", 0.4276, 0.7754, 0.7297], ["Zr", 0.691, 0.4629, 0.8087], ["Zr", 0.7955, 0.2172, 0.2482], ["O", 0.586, 0.9842, 0.7845], ["O", 0.1485, 0.9277, 0.9085], ["O", 0.3201, 0.5337, 0.504], ["O", 0.5911, 0.3576, 0.1372], ["Zr", 0.2723, 0.8358, 0.0252], ["O", 0.4404, 0.7772, 0.418], ["Al", 0.5926, 0.9911, 0.6136], ["Zr", 0.3255, 0.0281, 0.2187], ["O", 0.9643, 0.2149, 0.5634], ["O", 0.6135, 0.303, 0.8381], ["O", 0.3571, 0.5975, 0.2653], ["O", 0.3915, 0.6814, 0.0184], ["Zr", 0.2286, 0.3089, 0.1635], ["Al", 0.6893, 0.8626, 0.8411], ["O", 0.52, 0.1414, 0.926], ["Zr", 0.9026, 0.2683, 0.9178], ["Al", 0.6667, 0.5003, 0.5284], ["Al", 0.1081, 0.047, 0.0122], ["O", 0.653, 0.1455, 0.6332], ["O", 0.2713, 0.9447, 0.4076], ["Al", 0.6955, 0.2173, 0.496], ["Zr", 0.8426, 0.948, 0.3759], ["O", 0.2151, 0.1772, 0.3017], ["Al", 0.8077, 0.0524, 0.0258], ["O", 0.9749, 0.2409, 0.286], ["O", 0.5676, 0.552, 0.4156], ["Zr", 0.3535, 0.1845, 0.4677], ["Zr", 0.7768, 0.7681, 0.1344], ["O", 0.7057, 0.8048, 0.3025], ["O", 0.3623, 0.8687, 0.8459], ["O", 0.0896, 0.3727, 0.4271], ["Zr", 0.8961, 0.7075, 0.6665], ["Al", 0.4183, 0.5023, 0.38], ["O", 0.3506, 0.8437, 0.2007], ["O", 0.1869, 0.1701, 0.539], ["Al", 0.3115, 0.581, 0.1129], ["O", 0.7601, 0.3676, 0.5259], ["O", 0.4547, 0.1151, 0.3219], ["O", 0.6331, 0.2621, 0.352], ["Al", 0.0664, 0.507, 0.7651], ["Al", 0.3849, 0.8971, 0.5159], ["Zr", 0.4821, 0.3184, 0.9788], ["Al", 0.2237, 0.9407, 0.7625], ["Al", 0.988, 0.4087, 0.2955], ["Al", 0.5041, 0.2639, 0.2508], ["O", 0.382, 0.9868, 0.0385], ["O", 0.9208, 0.6528, 0.0703], ["O", 0.4233, 0.3103, 0.5719], ["O", 0.3996, 0.2167, 0.1271], ["Al", 0.23, 0.2217, 0.8525], ["O", 0.0975, 0.9798, 0.6637], ["O", 0.1829, 0.6811, 0.1061], ["Zr", 0.0381, 0.672, 0.2212], ["O", 0.688, 0.9258, 0.4976], ["O", 0.3314, 0.4318, 0.0666], ["O", 0.1928, 0.47, 0.6797], ["O", 0.1662, 0.7225, 0.3705], ["Al", 0.0706, 0.1904, 0.4125], ["O", 0.0233, 0.0213, 0.41], ["O", 0.9861, 0.5635, 0.3581], ["O", 0.8023, 0.4417, 0.98], ["O", 0.9196, 0.8326, 0.5021], ["Zr", 0.1032, 0.8744, 0.5004], ["O", 0.3023, 0.0848, 0.7998], ["O", 0.8031, 0.6067, 0.8132], ["Zr", 0.127, 0.5449, 0.5009], ["O", 0.5734, 0.7511, 0.8422], ["O", 0.1846, 0.1976, 0.0108], ["O", 0.1049, 0.4436, 0.1842], ["O", 0.4464, 0.0412, 0.5555], ["O", 0.931, 0.8155, 0.241], ["O", 0.5228, 0.8312, 0.6136]]}, "structure_after_r2scan": {"lattice_angstrom": [[11.022, 0.047, -0.002], [0.047, 10.861, -0.039], [-0.002, -0.039, 11.01]], "sites_fractional": [["O", 0.5781, 0.4934, 0.6611], ["Al", 0.7201, 0.4614, 0.1217], ["O", 0.3959, 0.6221, 0.7718], ["O", 0.3885, 0.3548, 0.3281], ["Al", 0.3138, 0.7588, 0.3243], ["Al", 0.896, 0.349, 0.6134], ["O", 0.0128, 0.431, 0.8957], ["O", 0.0771, 0.7006, 0.5936], ["Al", 0.9137, 0.5682, 0.9279], ["O", 0.0156, 0.6503, 0.819], ["O", 0.7897, 0.2208, 0.0651], ["Zr", 0.6245, 0.7529, 0.4527], ["Al", 0.64, 0.1495, 0.803], ["O", 0.8281, 0.4109, 0.233], ["O", 0.7807, 0.116, 0.8681], ["O", 0.7993, 0.0264, 0.1926], ["Al", 0.4334, 0.02, 0.8886], ["Al", 0.488, 0.6371, 0.9075], ["O", 0.7469, 0.64, 0.5479], ["O", 0.7445, 0.8963, 0.9911], ["O", 0.0823, 0.2128, 0.7909], ["O", 0.3402, 0.3379, 0.8388], ["O", 0.8046, 0.8443, 0.7367], ["O", 0.5532, 0.4966, 0.934], ["O", 0.9611, 0.0925, 0.9973], ["Al", 0.0773, 0.1389, 0.6491], ["Zr", 0.3772, 0.4508, 0.6797], ["O", 0.2931, 0.8419, 0.6401], ["O", 0.7994, 0.1235, 0.4156], ["O", 0.6841, 0.62, 0.1241], ["O", 0.8292, 0.3328, 0.7579], ["O", 0.1652, 0.9693, 0.1363], ["O", 0.9714, 0.4904, 0.6277], ["Al", 0.4309, 0.775, 0.7313], ["Zr", 0.6881, 0.4613, 0.8075], ["Zr", 0.7951, 0.2171, 0.2484], ["O", 0.5835, 0.9859, 0.7829], ["O", 0.1504, 0.9298, 0.9076], ["O", 0.3214, 0.5336, 0.5079], ["O", 0.5905, 0.3568, 0.1374], ["Zr", 0.2732, 0.8367, 0.0249], ["O", 0.443, 0.7747, 0.4173], ["Al", 0.5923, 0.9901, 0.6118], ["Zr", 0.3284, 0.0303, 0.2143], ["O", 0.9684, 0.2161, 0.5627], ["O", 0.5974, 0.3043, 0.8249], ["O", 0.3541, 0.6026, 0.269], ["O", 0.3923, 0.682, 0.0201], ["Zr", 0.2275, 0.3124, 0.1666], ["Al", 0.6889, 0.8635, 0.8404], ["O", 0.527, 0.1403, 0.9338], ["Zr", 0.9017, 0.267, 0.9172], ["Al", 0.6661, 0.5005, 0.5277], ["Al", 0.1069, 0.0482, 0.0129], ["O", 0.6531, 0.144, 0.6311], ["O", 0.2709, 0.9283, 0.4064], ["Al", 0.6951, 0.216, 0.495], ["Zr", 0.8437, 0.946, 0.3764], ["O", 0.2162, 0.1762, 0.3014], ["Al", 0.8059, 0.0533, 0.0253], ["O", 0.9746, 0.2397, 0.2862], ["O", 0.5677, 0.5501, 0.4144], ["Zr", 0.3561, 0.1878, 0.467], ["Zr", 0.7776, 0.7702, 0.1342], ["O", 0.709, 0.8044, 0.303], ["O", 0.3644, 0.8692, 0.8477], ["O", 0.0966, 0.3707, 0.4224], ["Zr", 0.8943, 0.7073, 0.6651], ["Al", 0.4169, 0.507, 0.3814], ["O", 0.3528, 0.8441, 0.1987], ["O", 0.1903, 0.1675, 0.5375], ["Al", 0.3132, 0.5855, 0.1168], ["O", 0.7599, 0.3665, 0.5264], ["O", 0.4544, 0.1146, 0.3216], ["O", 0.6316, 0.2614, 0.3522], ["Al", 0.0667, 0.5071, 0.7646], ["Al", 0.386, 0.8932, 0.5181], ["Zr", 0.4802, 0.3196, 0.9788], ["Al", 0.2271, 0.9411, 0.7634], ["Al", 0.9861, 0.4081, 0.2967], ["Al", 0.5038, 0.2648, 0.2508], ["O", 0.383, 0.9889, 0.038], ["O", 0.9191, 0.6515, 0.0684], ["O", 0.4273, 0.3091, 0.5752], ["O", 0.3974, 0.2176, 0.1285], ["Al", 0.2285, 0.2236, 0.8552], ["O", 0.102, 0.9788, 0.6634], ["O", 0.1828, 0.6834, 0.1065], ["Zr", 0.0379, 0.6654, 0.2194], ["O", 0.6877, 0.9263, 0.4958], ["O", 0.3297, 0.4339, 0.0708], ["O", 0.1933, 0.4691, 0.6806], ["O", 0.1633, 0.7167, 0.3708], ["Al", 0.0735, 0.189, 0.4104], ["O", 0.0254, 0.0194, 0.4103], ["O", 0.9838, 0.5625, 0.3609], ["O", 0.7996, 0.4404, 0.978], ["O", 0.9193, 0.8316, 0.503], ["Zr", 0.1027, 0.8706, 0.501], ["O", 0.3053, 0.0871, 0.8021], ["O", 0.8011, 0.6049, 0.8088], ["Zr", 0.1274, 0.5434, 0.5008], ["O", 0.574, 0.7519, 0.8439], ["O", 0.1824, 0.2007, 0.0128], ["O", 0.0994, 0.4472, 0.1832], ["O", 0.4456, 0.04, 0.5526], ["O", 0.9316, 0.8123, 0.2408], ["O", 0.5249, 0.8293, 0.6141]]}, "run_times": ["r²SCAN and HSE06 on the channel's crystal in our DFT code (8 atoms): 44 s on 16 vCPUs (Intel Xeon).", "melt, quench and vibrations of the glass with PET-MAD, 6 runs (108 atoms): 985 to 3,198 s each on 4 vCPUs (AMD EPYC, Intel Xeon).", "r²SCAN relaxation of the glass in our DFT code, 6 runs (108 atoms): 69 to 282 s each on 16 vCPUs (AMD EPYC, Intel Xeon).", "levels of the glass in our DFT code, once with HSE06 and twice with dielectric-dependent PBE0, 6 runs (108 atoms): 236 to 320 s each on 16 vCPUs (AMD EPYC).", "melt and quench of the insulator on the channel with PET-MAD, 10 runs (239 atoms): 678 to 1,174 s each on 16 vCPUs (AMD EPYC, Intel Xeon).", "r²SCAN relaxation of the stack in our DFT code, 10 runs (239 atoms): 164 to 613 s each on 16 vCPUs (AMD EPYC, Intel Xeon)."]}